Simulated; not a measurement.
{"material": "amorphous Sm₀.₇Nb₀.₃O₁.₈ on 4H-SiC", "family": "amorphous insulators on GaN and silicon carbide", "design": {"channel": "4H-SiC", "host": "Sm", "guest": "Nb", "share": 0.3, "nitrogen": 0}, "what": "one periodic stack of partly crystallised Sm₀.₇Nb₀.₃O₁.₈ and 4H-SiC(0001), with two interfaces", "formula": "Nb9Sm21C120H24O66Si120", "method": "Quenched from the melt with the learned potential PET-MAD, and partly relaxed in r²SCAN (our DFT code) with the channel's inner planes held. The barriers use this stack's line-up, HSE06 edges for the channel, and dielectric-dependent PBE0 edges for the vibrating glass. The channel is two mirrored halves, whose backs are capped with hydrogen and face each other across a gap.", "check_against_measurements": {"summary": "Barriers for holes were compared with 18 photoemission values from three groups, mostly of simple oxides on GaN. A change of insulator within one group's values was 0.63 eV off, against 1.03 eV for predicting no change, but among the metal oxides alone it was hardly better than predicting no change. Barriers for electrons failed the same check (1.6 eV off, no better than no change), and oxynitrides, the interface's own dipole and the other properties are unchecked.", "properties": {"barrier for holes": {"bar": "missed, with an error in a change of 0.63 eV, where 0.5 was allowed and predicting no change gives 1.03", "least_change_taken_as_resolved": "0.65 eV"}}, "failed": {"barrier for electrons": "an error in a change of 1.63 eV, against a bar of 0.50 and 1.60 for predicting no change"}}, "known_limit": "Against 12 measured cases on GaN and SiC, ten of this method's conduction edges were within about 0.8 eV, as often high as low. MgO's was about 3 eV too low, and that of an oxide of Al and Ti 1.5 eV too high. So a change in the barrier for electrons between insulators was no better than predicting none. Where our DFT code holds a lanthanide's 4f shell in the core, it uses pslibrary's PAW files with an added f projector. That projector was set by agreement with VASP, so a repeat in VASP isn't wholly independent.", "caveats": ["The learned potential treated Sm as Y. DFT has Sm with its 4f shell in the core, so the edges leave out any 4f levels.", "By our own rule, a cell is partly crystallised if its cations' strongest Bragg peak is over half a perfect crystal's. Glassy ones have 0.15 to 0.4 of it, and some lie between.", "The hybrid's gaps of these glasses can miss those of real films by about 2 eV either way. Silica's is 9.9 eV against a measured 8.9 (Afanas'ev and Stesmans, 2000), and MgO's barriers on GaN are 2.3 eV for holes and 0.1 for electrons, against a measured 1.2 and 2.8 (Supardan and colleagues, 2019)."], "quench_ps": 13.8, "partly_crystallised": true, "strongest_bragg_peak_of_the_cations": 0.508, "barriers_ev": {"electrons": -0.042, "holes": 2.286}, "r2scan_gap_at_one_k_point_ev": 1.839, "largest_force_left_ev_angstrom": 0.207, "structure_from_learned_potential": {"lattice_angstrom": [[9.228, 5.328, 0.0], [-9.228, 5.328, 0.0], [0.0, 0.0, 43.881]], "sites_fractional": [["Si", 0.0021, 0.506, 0.6256], ["Si", 0.1635, 0.839, 0.626], ["Si", 0.0028, 0.0092, 0.6242], ["Si", 0.166, 0.3375, 0.6266], ["Si", 0.3293, 0.671, 0.6267], ["Si", 0.3374, 0.1776, 0.6251], ["Si", 0.4985, 0.5084, 0.6248], ["Si", 0.6729, 0.8391, 0.6241], ["Si", 0.4987, 0.0033, 0.625], ["Si", 0.6716, 0.3331, 0.6236], ["Si", 0.8268, 0.6608, 0.6239], ["Si", 0.832, 0.1678, 0.623], ["C", 0.1664, 0.6732, 0.611], ["C", 0.3319, 0.0044, 0.6112], ["C", 0.1696, 0.1733, 0.6102], ["C", 0.3308, 0.5047, 0.6112], ["C", 0.5002, 0.8355, 0.6116], ["C", 0.5057, 0.3417, 0.611], ["C", 0.6657, 0.6694, 0.6095], ["C", 0.836, 0.0047, 0.6091], ["C", 0.6652, 0.166, 0.6092], ["C", 0.8353, 0.5001, 0.6097], ["C", 0.9961, 0.8352, 0.6114], ["C", 0.9997, 0.3375, 0.611], ["Si", 0.1668, 0.6679, 0.5677], ["Si", 0.3327, 0.0004, 0.5678], ["Si", 0.1673, 0.168, 0.5674], ["Si", 0.3326, 0.5008, 0.5679], ["Si", 0.4996, 0.8333, 0.5679], ["Si", 0.501, 0.335, 0.5675], ["Si", 0.6662, 0.6669, 0.567], ["Si", 0.8338, 0.0006, 0.5667], ["Si", 0.6661, 0.1663, 0.5667], ["Si", 0.8339, 0.4998, 0.567], ["Si", 0.9994, 0.8337, 0.5677], ["Si", 0.0003, 0.3344, 0.5676], ["C", 0.1667, 0.5, 0.5529], ["C", 0.3333, 0.8333, 0.5529], ["C", 0.1667, 1.0, 0.5529], ["C", 0.3333, 0.3333, 0.5529], ["C", 0.5, 0.6667, 0.5529], ["C", 0.5, 0.1667, 0.5529], ["C", 0.6667, 0.5, 0.5529], ["C", 0.8333, 0.8333, 0.5529], ["C", 0.6667, 1.0, 0.5529], ["C", 0.8333, 0.3333, 0.5529], ["C", 0.0, 0.6667, 0.5529], ["C", 0.0, 0.1667, 0.5529], ["Si", 0.1667, 0.5, 0.5098], ["Si", 0.3333, 0.8333, 0.5098], ["Si", 0.1667, 1.0, 0.5098], ["Si", 0.3333, 0.3333, 0.5098], ["Si", 0.5, 0.6667, 0.5098], ["Si", 0.5, 0.1667, 0.5098], ["Si", 0.6667, 0.5, 0.5098], ["Si", 0.8333, 0.8333, 0.5098], ["Si", 0.6667, 1.0, 0.5098], ["Si", 0.8333, 0.3333, 0.5098], ["Si", 0.0, 0.6667, 0.5098], ["Si", 0.0, 0.1667, 0.5098], ["C", 0.1667, 0.6667, 0.4954], ["C", 0.3333, 0.0, 0.4954], ["C", 0.1667, 0.1667, 0.4954], ["C", 0.3333, 0.5, 0.4954], ["C", 0.5, 0.8333, 0.4954], ["C", 0.5, 0.3333, 0.4954], ["C", 0.6667, 0.6667, 0.4954], ["C", 0.8333, 0.0, 0.4954], ["C", 0.6667, 0.1667, 0.4954], ["C", 0.8333, 0.5, 0.4954], ["C", 0.0, 0.8333, 0.4954], ["C", 0.0, 0.3333, 0.4954], ["Si", 0.1667, 0.6667, 0.4524], ["Si", 0.3333, 0.0, 0.4524], ["Si", 0.1667, 0.1667, 0.4524], ["Si", 0.3333, 0.5, 0.4524], ["Si", 0.5, 0.8333, 0.4524], ["Si", 0.5, 0.3333, 0.4524], ["Si", 0.6667, 0.6667, 0.4524], ["Si", 0.8333, 0.0, 0.4524], ["Si", 0.6667, 0.1667, 0.4524], ["Si", 0.8333, 0.5, 0.4524], ["Si", 0.0, 0.8333, 0.4524], ["Si", 0.0, 0.3333, 0.4524], ["C", 1.0, 0.5, 0.4382], ["C", 0.1667, 0.8333, 0.4382], ["C", 0.0, 0.0, 0.4382], ["C", 0.1667, 0.3333, 0.4382], ["C", 0.3333, 0.6667, 0.4382], ["C", 0.3333, 0.1667, 0.4382], ["C", 0.5, 0.5, 0.4382], ["C", 0.6667, 0.8333, 0.4382], ["C", 0.5, 1.0, 0.4382], ["C", 0.6667, 0.3333, 0.4382], ["C", 0.8333, 0.6667, 0.4382], ["C", 0.8333, 0.1667, 0.4382], ["Si", 1.0, 0.5, 0.395], ["Si", 0.1667, 0.8333, 0.395], ["Si", 0.0, 0.0, 0.395], ["Si", 0.1667, 0.3333, 0.395], ["Si", 0.3333, 0.6667, 0.395], ["Si", 0.3333, 0.1667, 0.395], ["Si", 0.5, 0.5, 0.395], ["Si", 0.6667, 0.8333, 0.395], ["Si", 0.5, 1.0, 0.395], ["Si", 0.6667, 0.3333, 0.395], ["Si", 0.8333, 0.6667, 0.395], ["Si", 0.8333, 0.1667, 0.395], ["C", 0.1667, 0.6667, 0.3806], ["C", 0.3333, 0.0, 0.3806], ["C", 0.1667, 0.1667, 0.3806], ["C", 0.3333, 0.5, 0.3806], ["C", 0.5, 0.8333, 0.3806], ["C", 0.5, 0.3333, 0.3806], ["C", 0.6667, 0.6667, 0.3806], ["C", 0.8333, 0.0, 0.3806], ["C", 0.6667, 0.1667, 0.3806], ["C", 0.8333, 0.5, 0.3806], ["C", 0.0, 0.8333, 0.3806], ["C", 0.0, 0.3333, 0.3806], ["H", 0.1667, 0.6667, 0.3562], ["H", 0.3333, 0.0, 0.3562], ["H", 0.1667, 0.1667, 0.3562], ["H", 0.3333, 0.5, 0.3562], ["H", 0.5, 0.8333, 0.3562], ["H", 0.5, 0.3333, 0.3562], ["H", 0.6667, 0.6667, 0.3562], ["H", 0.8333, 0.0, 0.3562], ["H", 0.6667, 0.1667, 0.3562], ["H", 0.8333, 0.5, 0.3562], ["H", 0.0, 0.8333, 0.3562], ["H", 0.0, 0.3333, 0.3562], ["Si", 0.0054, 0.501, 0.9988], ["Si", 0.1642, 0.8281, 0.0002], ["Si", 0.9995, 0.9985, 0.0077], ["Si", 0.1734, 0.3379, 0.997], ["Si", 0.337, 0.6714, 0.0003], ["Si", 0.3362, 0.1617, 0.999], ["Si", 0.5012, 0.4989, 0.0001], ["Si", 0.663, 0.8309, 0.9999], ["Si", 0.5029, 0.9993, 0.9988], ["Si", 0.6687, 0.3312, 0.9989], ["Si", 0.8285, 0.6609, 0.9988], ["Si", 0.8395, 0.1715, 0.9995], ["C", 0.1675, 0.6658, 0.0148], ["C", 0.3337, 0.9966, 0.0137], ["C", 0.1693, 0.1674, 0.0124], ["C", 0.3351, 0.5008, 0.0139], ["C", 0.5022, 0.8355, 0.015], ["C", 0.4997, 0.3303, 0.0137], ["C", 0.6669, 0.6664, 0.0142], ["C", 0.8326, 0.9994, 0.0141], ["C", 0.6692, 0.1656, 0.0139], ["C", 0.8363, 0.4995, 0.0136], ["C", 0.997, 0.8298, 0.014], ["C", 0.0067, 0.3354, 0.0134], ["Si", 0.1668, 0.6662, 0.0574], ["Si", 0.3343, 0.9995, 0.057], ["Si", 0.168, 0.1681, 0.0575], ["Si", 0.3332, 0.5002, 0.0569], ["Si", 0.5001, 0.8337, 0.0575], ["Si", 0.5002, 0.3326, 0.0569], ["Si", 0.6662, 0.6661, 0.0572], ["Si", 0.8323, 0.9998, 0.058], ["Si", 0.6669, 0.1667, 0.0569], ["Si", 0.8337, 0.4996, 0.0568], ["Si", 0.9991, 0.8318, 0.058], ["Si", 0.0016, 0.3347, 0.0567], ["C", 0.1667, 0.5, 0.0716], ["C", 0.3333, 0.8333, 0.0716], ["C", 0.1667, 1.0, 0.0716], ["C", 0.3333, 0.3333, 0.0716], ["C", 0.5, 0.6667, 0.0716], ["C", 0.5, 0.1667, 0.0716], ["C", 0.6667, 0.5, 0.0716], ["C", 0.8333, 0.8333, 0.0716], ["C", 0.6667, 1.0, 0.0716], ["C", 0.8333, 0.3333, 0.0716], ["C", 0.0, 0.6667, 0.0716], ["C", 0.0, 0.1667, 0.0716], ["Si", 0.1667, 0.5, 0.1148], ["Si", 0.3333, 0.8333, 0.1148], ["Si", 0.1667, 1.0, 0.1148], ["Si", 0.3333, 0.3333, 0.1148], ["Si", 0.5, 0.6667, 0.1148], ["Si", 0.5, 0.1667, 0.1148], ["Si", 0.6667, 0.5, 0.1148], ["Si", 0.8333, 0.8333, 0.1148], ["Si", 0.6667, 1.0, 0.1148], ["Si", 0.8333, 0.3333, 0.1148], ["Si", 0.0, 0.6667, 0.1148], ["Si", 0.0, 0.1667, 0.1148], ["C", 0.1667, 0.6667, 0.1291], ["C", 0.3333, 0.0, 0.1291], ["C", 0.1667, 0.1667, 0.1291], ["C", 0.3333, 0.5, 0.1291], ["C", 0.5, 0.8333, 0.1291], ["C", 0.5, 0.3333, 0.1291], ["C", 0.6667, 0.6667, 0.1291], ["C", 0.8333, 0.0, 0.1291], ["C", 0.6667, 0.1667, 0.1291], ["C", 0.8333, 0.5, 0.1291], ["C", 0.0, 0.8333, 0.1291], ["C", 0.0, 0.3333, 0.1291], ["Si", 0.1667, 0.6667, 0.1722], ["Si", 0.3333, 0.0, 0.1722], ["Si", 0.1667, 0.1667, 0.1722], ["Si", 0.3333, 0.5, 0.1722], ["Si", 0.5, 0.8333, 0.1722], ["Si", 0.5, 0.3333, 0.1722], ["Si", 0.6667, 0.6667, 0.1722], ["Si", 0.8333, 0.0, 0.1722], ["Si", 0.6667, 0.1667, 0.1722], ["Si", 0.8333, 0.5, 0.1722], ["Si", 0.0, 0.8333, 0.1722], ["Si", 0.0, 0.3333, 0.1722], ["C", 1.0, 0.5, 0.1864], ["C", 0.1667, 0.8333, 0.1864], ["C", 0.0, 0.0, 0.1864], ["C", 0.1667, 0.3333, 0.1864], ["C", 0.3333, 0.6667, 0.1864], ["C", 0.3333, 0.1667, 0.1864], ["C", 0.5, 0.5, 0.1864], ["C", 0.6667, 0.8333, 0.1864], ["C", 0.5, 1.0, 0.1864], ["C", 0.6667, 0.3333, 0.1864], ["C", 0.8333, 0.6667, 0.1864], ["C", 0.8333, 0.1667, 0.1864], ["Si", 1.0, 0.5, 0.2295], ["Si", 0.1667, 0.8333, 0.2295], ["Si", 0.0, 0.0, 0.2295], ["Si", 0.1667, 0.3333, 0.2295], ["Si", 0.3333, 0.6667, 0.2295], ["Si", 0.3333, 0.1667, 0.2295], ["Si", 0.5, 0.5, 0.2295], ["Si", 0.6667, 0.8333, 0.2295], ["Si", 0.5, 1.0, 0.2295], ["Si", 0.6667, 0.3333, 0.2295], ["Si", 0.8333, 0.6667, 0.2295], ["Si", 0.8333, 0.1667, 0.2295], ["C", 0.1667, 0.6667, 0.2439], ["C", 0.3333, 0.0, 0.2439], ["C", 0.1667, 0.1667, 0.2439], ["C", 0.3333, 0.5, 0.2439], ["C", 0.5, 0.8333, 0.2439], ["C", 0.5, 0.3333, 0.2439], ["C", 0.6667, 0.6667, 0.2439], ["C", 0.8333, 0.0, 0.2439], ["C", 0.6667, 0.1667, 0.2439], ["C", 0.8333, 0.5, 0.2439], ["C", 0.0, 0.8333, 0.2439], ["C", 0.0, 0.3333, 0.2439], ["H", 0.1667, 0.6667, 0.2683], ["H", 0.3333, 0.0, 0.2683], ["H", 0.1667, 0.1667, 0.2683], ["H", 0.3333, 0.5, 0.2683], ["H", 0.5, 0.8333, 0.2683], ["H", 0.5, 0.3333, 0.2683], ["H", 0.6667, 0.6667, 0.2683], ["H", 0.8333, 0.0, 0.2683], ["H", 0.6667, 0.1667, 0.2683], ["H", 0.8333, 0.5, 0.2683], ["H", 0.0, 0.8333, 0.2683], ["H", 0.0, 0.3333, 0.2683], ["Sm", 0.3165, 0.0437, 0.6952], ["O", 0.6144, 0.921, 0.8854], ["O", 0.4067, 0.5908, 0.8445], ["O", 0.2937, 0.7863, 0.893], ["O", 0.5055, 0.5006, 0.963], ["Sm", 0.52, 0.7167, 0.6912], ["O", 0.8291, 0.2379, 0.7164], ["O", 0.3379, 0.4373, 0.7839], ["Nb", 0.9303, 0.297, 0.8725], ["Sm", 0.056, 0.6383, 0.7746], ["O", 0.3201, 0.6767, 0.6644], ["Sm", 0.0675, 0.0066, 0.7666], ["Sm", 0.6161, 0.4508, 0.6899], ["O", 0.3729, 0.8328, 0.8323], ["O", 0.6921, 0.8434, 0.6609], ["O", 0.6737, 0.3317, 0.9623], ["Sm", 0.3907, 0.3284, 0.929], ["O", 0.1317, 0.5538, 0.7264], ["Sm", 0.1808, 0.6245, 0.8495], ["O", 0.1591, 0.0196, 0.9012], ["Nb", 0.1256, 0.6598, 0.6957], ["Sm", 0.4663, 0.6883, 0.7986], ["O", 0.8176, 0.6515, 0.9617], ["O", 0.4451, 0.7067, 0.7444], ["Sm", 0.2144, 0.5319, 0.9319], ["Nb", 0.1449, 0.3781, 0.7978], ["O", 0.9846, 0.3478, 0.7758], ["O", 0.2162, 0.5899, 0.7986], ["O", 0.6866, 0.322, 0.6613], ["O", 0.6669, 0.6892, 0.7973], ["Sm", 0.6981, 0.0281, 0.9324], ["O", 0.8076, 0.6331, 0.6605], ["O", 0.6568, 0.8352, 0.9628], ["O", 0.3395, 0.6845, 0.9636], ["Nb", 0.9613, 0.8812, 0.8948], ["O", 0.6244, 0.4658, 0.8419], ["O", 0.5425, 0.2016, 0.7111], ["Sm", 0.8347, 0.6842, 0.8291], ["Nb", 0.4619, 0.9321, 0.8723], ["O", 0.1012, 0.1763, 0.8014], ["O", 0.5984, 0.9647, 0.7141], ["Sm", 0.6079, 0.2883, 0.8706], ["O", 0.3506, 0.198, 0.6618], ["O", 0.9229, 0.6968, 0.9026], ["O", 0.9949, 0.704, 0.7172], ["Sm", 0.9945, 0.1887, 0.6942], ["O", 0.8204, 0.1579, 0.6606], ["O", 0.4762, 0.0816, 0.8987], ["O", 0.6958, 0.6889, 0.7114], ["O", 0.0571, 0.4796, 0.8914], ["O", 0.4973, 0.5245, 0.6625], ["O", 0.8382, 0.9124, 0.9189], ["O", 0.3058, 0.8402, 0.7132], ["O", 0.3315, 0.1503, 0.9615], ["Sm", 0.9027, 0.8272, 0.6897], ["O", 0.2615, 0.1159, 0.739], ["O", 0.1966, 0.3485, 0.9594], ["O", 0.9694, 0.9068, 0.8517], ["O", 0.6839, 0.6925, 0.8759], ["O", 0.5249, 0.1734, 0.7825], ["Sm", 0.7446, 0.6388, 0.7568], ["Sm", 0.8358, 0.4814, 0.932], ["O", 0.2621, 0.0581, 0.8138], ["O", 0.0039, 0.0231, 0.6614], ["O", 0.5034, 0.0184, 0.6623], ["Nb", 0.3954, 0.0009, 0.8049], ["O", 0.6159, 0.4399, 0.9077], ["O", 0.9827, 0.1594, 0.8784], ["O", 0.5028, 0.9975, 0.961], ["Nb", 0.4536, 0.8799, 0.7443], ["Nb", 0.509, 0.5258, 0.8676], ["O", 0.1448, 0.8189, 0.9638], ["O", 0.0143, 0.5259, 0.6632], ["O", 0.3735, 0.3, 0.8728], ["O", 0.564, 0.4405, 0.738], ["O", 0.2849, 0.8656, 0.7725], ["Sm", 0.662, 0.675, 0.9305], ["O", 0.8119, 0.4902, 0.7785], ["O", 0.8508, 0.1695, 0.963], ["O", 0.5499, 0.9381, 0.7832], ["Sm", 0.7633, 0.2823, 0.7899], ["O", 0.4137, 0.5338, 0.9073], ["O", 0.9586, 0.7862, 0.7806], ["Sm", 0.3003, 0.9559, 0.9332], ["O", 0.9601, 0.0049, 0.7249], ["O", 0.1545, 0.3335, 0.6632], ["Nb", 0.6721, 0.1598, 0.6911], ["O", 0.8121, 0.2962, 0.8397], ["O", 0.1089, 0.3796, 0.8404], ["Sm", 0.1604, 0.1433, 0.8507], ["O", 0.0168, 0.6433, 0.8272], ["O", 0.1546, 0.8448, 0.664], ["O", 0.0166, 0.5021, 0.9611], ["O", 0.524, 0.0933, 0.8408], ["Sm", 0.4141, 0.2908, 0.7666], ["O", 0.7806, 0.2643, 0.901]]}, "structure_after_r2scan": {"lattice_angstrom": [[9.228, 5.328, 0.0], [-9.228, 5.328, 0.0], [0.0, 0.0, 43.881]], "sites_fractional": [["Si", 0.9989, 0.5, 0.6239], ["Si", 0.1638, 0.8318, 0.6235], ["Si", 0.009, 0.0029, 0.6249], ["Si", 0.1649, 0.3324, 0.626], ["Si", 0.3251, 0.6645, 0.6247], ["Si", 0.3389, 0.1745, 0.6256], ["Si", 0.496, 0.5067, 0.6241], ["Si", 0.6719, 0.8346, 0.6246], ["Si", 0.4971, 0.9979, 0.6238], ["Si", 0.6678, 0.3275, 0.6238], ["Si", 0.827, 0.6597, 0.6245], ["Si", 0.8324, 0.1647, 0.6246], ["C", 0.1636, 0.6662, 0.6093], ["C", 0.3321, 0.0018, 0.6107], ["C", 0.1711, 0.1702, 0.6104], ["C", 0.3283, 0.4999, 0.6103], ["C", 0.4992, 0.831, 0.6114], ["C", 0.5047, 0.3394, 0.6112], ["C", 0.6656, 0.6672, 0.6095], ["C", 0.8382, 0.0019, 0.611], ["C", 0.6656, 0.1624, 0.6096], ["C", 0.8317, 0.4962, 0.6101], ["C", 0.9963, 0.83, 0.6104], ["C", 0.998, 0.3323, 0.6109], ["Si", 0.1661, 0.6663, 0.5668], ["Si", 0.3328, 0.0005, 0.5674], ["Si", 0.1676, 0.1674, 0.5675], ["Si", 0.3321, 0.4998, 0.5673], ["Si", 0.4997, 0.8323, 0.5676], ["Si", 0.501, 0.3348, 0.5675], ["Si", 0.6665, 0.6668, 0.567], ["Si", 0.8345, 0.0004, 0.5675], ["Si", 0.6667, 0.166, 0.5668], ["Si", 0.8329, 0.4992, 0.5671], ["Si", 0.9988, 0.8325, 0.5674], ["Si", 0.9996, 0.3328, 0.5675], ["C", 0.1667, 0.5, 0.5529], ["C", 0.3333, 0.8333, 0.5529], ["C", 0.1667, 1.0, 0.5529], ["C", 0.3333, 0.3333, 0.5529], ["C", 0.5, 0.6667, 0.5529], ["C", 0.5, 0.1667, 0.5529], ["C", 0.6667, 0.5, 0.5529], ["C", 0.8333, 0.8333, 0.5529], ["C", 0.6667, 1.0, 0.5529], ["C", 0.8333, 0.3333, 0.5529], ["C", 0.0, 0.6667, 0.5529], ["C", 0.0, 0.1667, 0.5529], ["Si", 0.1667, 0.5, 0.5098], ["Si", 0.3333, 0.8333, 0.5098], ["Si", 0.1667, 1.0, 0.5098], ["Si", 0.3333, 0.3333, 0.5098], ["Si", 0.5, 0.6667, 0.5098], ["Si", 0.5, 0.1667, 0.5098], ["Si", 0.6667, 0.5, 0.5098], ["Si", 0.8333, 0.8333, 0.5098], ["Si", 0.6667, 1.0, 0.5098], ["Si", 0.8333, 0.3333, 0.5098], ["Si", 0.0, 0.6667, 0.5098], ["Si", 0.0, 0.1667, 0.5098], ["C", 0.1667, 0.6667, 0.4954], ["C", 0.3333, 0.0, 0.4954], ["C", 0.1667, 0.1667, 0.4954], ["C", 0.3333, 0.5, 0.4954], ["C", 0.5, 0.8333, 0.4954], ["C", 0.5, 0.3333, 0.4954], ["C", 0.6667, 0.6667, 0.4954], ["C", 0.8333, 0.0, 0.4954], ["C", 0.6667, 0.1667, 0.4954], ["C", 0.8333, 0.5, 0.4954], ["C", 0.0, 0.8333, 0.4954], ["C", 0.0, 0.3333, 0.4954], ["Si", 0.1667, 0.6667, 0.4524], ["Si", 0.3333, 0.0, 0.4524], ["Si", 0.1667, 0.1667, 0.4524], ["Si", 0.3333, 0.5, 0.4524], ["Si", 0.5, 0.8333, 0.4524], ["Si", 0.5, 0.3333, 0.4524], ["Si", 0.6667, 0.6667, 0.4524], ["Si", 0.8333, 0.0, 0.4524], ["Si", 0.6667, 0.1667, 0.4524], ["Si", 0.8333, 0.5, 0.4524], ["Si", 0.0, 0.8333, 0.4524], ["Si", 0.0, 0.3333, 0.4524], ["C", 1.0, 0.5, 0.4382], ["C", 0.1667, 0.8333, 0.4382], ["C", 0.0, 0.0, 0.4382], ["C", 0.1667, 0.3333, 0.4382], ["C", 0.3333, 0.6667, 0.4382], ["C", 0.3333, 0.1667, 0.4382], ["C", 0.5, 0.5, 0.4382], ["C", 0.6667, 0.8333, 0.4382], ["C", 0.5, 1.0, 0.4382], ["C", 0.6667, 0.3333, 0.4382], ["C", 0.8333, 0.6667, 0.4382], ["C", 0.8333, 0.1667, 0.4382], ["Si", 1.0, 0.5, 0.395], ["Si", 0.1667, 0.8333, 0.395], ["Si", 0.0, 0.0, 0.395], ["Si", 0.1667, 0.3333, 0.395], ["Si", 0.3333, 0.6667, 0.395], ["Si", 0.3333, 0.1667, 0.395], ["Si", 0.5, 0.5, 0.395], ["Si", 0.6667, 0.8333, 0.395], ["Si", 0.5, 1.0, 0.395], ["Si", 0.6667, 0.3333, 0.395], ["Si", 0.8333, 0.6667, 0.395], ["Si", 0.8333, 0.1667, 0.395], ["C", 0.1667, 0.6667, 0.3806], ["C", 0.3333, 0.0, 0.3806], ["C", 0.1667, 0.1667, 0.3806], ["C", 0.3333, 0.5, 0.3806], ["C", 0.5, 0.8333, 0.3806], ["C", 0.5, 0.3333, 0.3806], ["C", 0.6667, 0.6667, 0.3806], ["C", 0.8333, 0.0, 0.3806], ["C", 0.6667, 0.1667, 0.3806], ["C", 0.8333, 0.5, 0.3806], ["C", 0.0, 0.8333, 0.3806], ["C", 0.0, 0.3333, 0.3806], ["H", 0.1667, 0.6667, 0.3562], ["H", 0.3333, 0.0, 0.3562], ["H", 0.1667, 0.1667, 0.3562], ["H", 0.3333, 0.5, 0.3562], ["H", 0.5, 0.8333, 0.3562], ["H", 0.5, 0.3333, 0.3562], ["H", 0.6667, 0.6667, 0.3562], ["H", 0.8333, 0.0, 0.3562], ["H", 0.6667, 0.1667, 0.3562], ["H", 0.8333, 0.5, 0.3562], ["H", 0.0, 0.8333, 0.3562], ["H", 0.0, 0.3333, 0.3562], ["Si", 0.0058, 0.5, 0.9989], ["Si", 0.1619, 0.8274, 0.0008], ["Si", 0.9987, 0.9993, 0.0078], ["Si", 0.1703, 0.3347, 0.9987], ["Si", 0.3354, 0.6709, 0.9999], ["Si", 0.3326, 0.1603, 0.9992], ["Si", 0.4999, 0.5016, 0.9997], ["Si", 0.6631, 0.8353, 0.0005], ["Si", 0.4986, 0.999, 0.9993], ["Si", 0.6659, 0.3331, 0.9972], ["Si", 0.8283, 0.6644, 0.9986], ["Si", 0.8399, 0.1732, 0.0003], ["C", 0.1669, 0.6656, 0.0149], ["C", 0.3311, 0.9963, 0.0143], ["C", 0.168, 0.1662, 0.0137], ["C", 0.3342, 0.5015, 0.014], ["C", 0.4998, 0.8355, 0.0151], ["C", 0.4986, 0.3317, 0.013], ["C", 0.6661, 0.6684, 0.0141], ["C", 0.8328, 0.0013, 0.0147], ["C", 0.6673, 0.1676, 0.0131], ["C", 0.8348, 0.4998, 0.0124], ["C", 0.9957, 0.8306, 0.0144], ["C", 0.0054, 0.3356, 0.0146], ["Si", 0.167, 0.6661, 0.0573], ["Si", 0.3337, 0.9992, 0.0571], ["Si", 0.1675, 0.1674, 0.0578], ["Si", 0.3332, 0.5006, 0.0569], ["Si", 0.4993, 0.8333, 0.0574], ["Si", 0.5001, 0.3327, 0.0565], ["Si", 0.6661, 0.6665, 0.057], ["Si", 0.8326, 0.0, 0.0582], ["Si", 0.6666, 0.1674, 0.0565], ["Si", 0.8332, 0.4994, 0.0563], ["Si", 0.9987, 0.832, 0.0581], ["Si", 0.0014, 0.3347, 0.0571], ["C", 0.1667, 0.5, 0.0716], ["C", 0.3333, 0.8333, 0.0716], ["C", 0.1667, 1.0, 0.0716], ["C", 0.3333, 0.3333, 0.0716], ["C", 0.5, 0.6667, 0.0716], ["C", 0.5, 0.1667, 0.0716], ["C", 0.6667, 0.5, 0.0716], ["C", 0.8333, 0.8333, 0.0716], ["C", 0.6667, 1.0, 0.0716], ["C", 0.8333, 0.3333, 0.0716], ["C", 0.0, 0.6667, 0.0716], ["C", 0.0, 0.1667, 0.0716], ["Si", 0.1667, 0.5, 0.1148], ["Si", 0.3333, 0.8333, 0.1148], ["Si", 0.1667, 1.0, 0.1148], ["Si", 0.3333, 0.3333, 0.1148], ["Si", 0.5, 0.6667, 0.1148], ["Si", 0.5, 0.1667, 0.1148], ["Si", 0.6667, 0.5, 0.1148], ["Si", 0.8333, 0.8333, 0.1148], ["Si", 0.6667, 1.0, 0.1148], ["Si", 0.8333, 0.3333, 0.1148], ["Si", 0.0, 0.6667, 0.1148], ["Si", 0.0, 0.1667, 0.1148], ["C", 0.1667, 0.6667, 0.1291], ["C", 0.3333, 0.0, 0.1291], ["C", 0.1667, 0.1667, 0.1291], ["C", 0.3333, 0.5, 0.1291], ["C", 0.5, 0.8333, 0.1291], ["C", 0.5, 0.3333, 0.1291], ["C", 0.6667, 0.6667, 0.1291], ["C", 0.8333, 0.0, 0.1291], ["C", 0.6667, 0.1667, 0.1291], ["C", 0.8333, 0.5, 0.1291], ["C", 0.0, 0.8333, 0.1291], ["C", 0.0, 0.3333, 0.1291], ["Si", 0.1667, 0.6667, 0.1722], ["Si", 0.3333, 0.0, 0.1722], ["Si", 0.1667, 0.1667, 0.1722], ["Si", 0.3333, 0.5, 0.1722], ["Si", 0.5, 0.8333, 0.1722], ["Si", 0.5, 0.3333, 0.1722], ["Si", 0.6667, 0.6667, 0.1722], ["Si", 0.8333, 0.0, 0.1722], ["Si", 0.6667, 0.1667, 0.1722], ["Si", 0.8333, 0.5, 0.1722], ["Si", 0.0, 0.8333, 0.1722], ["Si", 0.0, 0.3333, 0.1722], ["C", 1.0, 0.5, 0.1864], ["C", 0.1667, 0.8333, 0.1864], ["C", 0.0, 0.0, 0.1864], ["C", 0.1667, 0.3333, 0.1864], ["C", 0.3333, 0.6667, 0.1864], ["C", 0.3333, 0.1667, 0.1864], ["C", 0.5, 0.5, 0.1864], ["C", 0.6667, 0.8333, 0.1864], ["C", 0.5, 1.0, 0.1864], ["C", 0.6667, 0.3333, 0.1864], ["C", 0.8333, 0.6667, 0.1864], ["C", 0.8333, 0.1667, 0.1864], ["Si", 1.0, 0.5, 0.2295], ["Si", 0.1667, 0.8333, 0.2295], ["Si", 0.0, 0.0, 0.2295], ["Si", 0.1667, 0.3333, 0.2295], ["Si", 0.3333, 0.6667, 0.2295], ["Si", 0.3333, 0.1667, 0.2295], ["Si", 0.5, 0.5, 0.2295], ["Si", 0.6667, 0.8333, 0.2295], ["Si", 0.5, 1.0, 0.2295], ["Si", 0.6667, 0.3333, 0.2295], ["Si", 0.8333, 0.6667, 0.2295], ["Si", 0.8333, 0.1667, 0.2295], ["C", 0.1667, 0.6667, 0.2439], ["C", 0.3333, 0.0, 0.2439], ["C", 0.1667, 0.1667, 0.2439], ["C", 0.3333, 0.5, 0.2439], ["C", 0.5, 0.8333, 0.2439], ["C", 0.5, 0.3333, 0.2439], ["C", 0.6667, 0.6667, 0.2439], ["C", 0.8333, 0.0, 0.2439], ["C", 0.6667, 0.1667, 0.2439], ["C", 0.8333, 0.5, 0.2439], ["C", 0.0, 0.8333, 0.2439], ["C", 0.0, 0.3333, 0.2439], ["H", 0.1667, 0.6667, 0.2683], ["H", 0.3333, 0.0, 0.2683], ["H", 0.1667, 0.1667, 0.2683], ["H", 0.3333, 0.5, 0.2683], ["H", 0.5, 0.8333, 0.2683], ["H", 0.5, 0.3333, 0.2683], ["H", 0.6667, 0.6667, 0.2683], ["H", 0.8333, 0.0, 0.2683], ["H", 0.6667, 0.1667, 0.2683], ["H", 0.8333, 0.5, 0.2683], ["H", 0.0, 0.8333, 0.2683], ["H", 0.0, 0.3333, 0.2683], ["Sm", 0.2609, 0.0164, 0.6949], ["O", 0.5824, 0.8674, 0.8949], ["O", 0.4131, 0.5782, 0.8413], ["O", 0.283, 0.7907, 0.8884], ["O", 0.5066, 0.5095, 0.9625], ["Sm", 0.4956, 0.7112, 0.6928], ["O", 0.7915, 0.2579, 0.7197], ["O", 0.3637, 0.4564, 0.7789], ["Nb", 0.9413, 0.3008, 0.8699], ["Sm", 0.0766, 0.6914, 0.7689], ["O", 0.3048, 0.665, 0.6623], ["Sm", 0.0036, 0.0314, 0.7653], ["Sm", 0.6043, 0.4452, 0.6887], ["O", 0.393, 0.8277, 0.8308], ["O", 0.6864, 0.8361, 0.6619], ["O", 0.6631, 0.3389, 0.9597], ["Sm", 0.4477, 0.3295, 0.9292], ["O", 0.1195, 0.5212, 0.7188], ["Sm", 0.1759, 0.6271, 0.8457], ["O", 0.1763, 0.0541, 0.9023], ["Nb", 0.1248, 0.654, 0.6913], ["Sm", 0.4754, 0.7113, 0.7963], ["O", 0.8183, 0.6617, 0.9613], ["O", 0.4504, 0.738, 0.745], ["Sm", 0.2202, 0.5099, 0.9317], ["Nb", 0.1713, 0.385, 0.7942], ["O", 0.0059, 0.2794, 0.7693], ["O", 0.2019, 0.5785, 0.7934], ["O", 0.6703, 0.3042, 0.662], ["O", 0.6851, 0.73, 0.7981], ["Sm", 0.6925, 0.0534, 0.9325], ["O", 0.8062, 0.6381, 0.6614], ["O", 0.6608, 0.8519, 0.9638], ["O", 0.338, 0.6812, 0.963], ["Nb", 0.9778, 0.923, 0.895], ["O", 0.645, 0.4883, 0.837], ["O", 0.4941, 0.1089, 0.7191], ["Sm", 0.85, 0.7193, 0.8299], ["Nb", 0.4714, 0.9196, 0.8739], ["O", 0.1763, 0.1972, 0.7992], ["O", 0.619, 0.9596, 0.7104], ["Sm", 0.6259, 0.2918, 0.8623], ["O", 0.3628, 0.1945, 0.6626], ["O", 0.9574, 0.7448, 0.9034], ["O", 0.0201, 0.7271, 0.7133], ["Sm", 0.0079, 0.2678, 0.7008], ["O", 0.8201, 0.1618, 0.6632], ["O", 0.4949, 0.0765, 0.8987], ["O", 0.6678, 0.6653, 0.7151], ["O", 0.0635, 0.483, 0.8892], ["O", 0.4874, 0.5242, 0.6614], ["O", 0.8492, 0.9409, 0.9194], ["O", 0.3032, 0.8231, 0.7124], ["O", 0.326, 0.1438, 0.962], ["Sm", 0.8731, 0.8392, 0.6926], ["O", 0.2062, 0.0968, 0.7383], ["O", 0.1881, 0.3352, 0.9618], ["O", 0.9867, 0.9396, 0.8514], ["O", 0.6993, 0.709, 0.8738], ["O", 0.5549, 0.2162, 0.7942], ["Sm", 0.7108, 0.6029, 0.7605], ["Sm", 0.8602, 0.5126, 0.9299], ["O", 0.3142, 0.0593, 0.8278], ["O", 0.0333, 0.0047, 0.6617], ["O", 0.5019, 0.0063, 0.6613], ["Nb", 0.4409, 0.0196, 0.8086], ["O", 0.6575, 0.4588, 0.9022], ["O", 0.9964, 0.167, 0.8791], ["O", 0.4928, 0.9986, 0.9619], ["Nb", 0.468, 0.921, 0.7408], ["Nb", 0.5283, 0.5337, 0.8654], ["O", 0.1358, 0.8113, 0.9647], ["O", 0.0026, 0.51, 0.6618], ["O", 0.4135, 0.3116, 0.8715], ["O", 0.5524, 0.3915, 0.7374], ["O", 0.3207, 0.9139, 0.7729], ["Sm", 0.6627, 0.7015, 0.929], ["O", 0.8499, 0.5002, 0.7691], ["O", 0.8571, 0.1797, 0.9641], ["O", 0.5888, 0.9926, 0.7777], ["Sm", 0.7813, 0.2764, 0.7744], ["O", 0.4319, 0.5282, 0.9054], ["O", 0.9437, 0.8028, 0.7734], ["Sm", 0.2857, 0.944, 0.9313], ["O", 0.9258, 0.0439, 0.7208], ["O", 0.1558, 0.3296, 0.6627], ["Nb", 0.6542, 0.1387, 0.6901], ["O", 0.8483, 0.3222, 0.8352], ["O", 0.1262, 0.3691, 0.8367], ["Sm", 0.1913, 0.1734, 0.8512], ["O", 0.038, 0.6854, 0.8214], ["O", 0.1618, 0.8241, 0.6608], ["O", 0.0207, 0.4983, 0.9616], ["O", 0.5837, 0.0725, 0.8426], ["Sm", 0.3834, 0.249, 0.7683], ["O", 0.7901, 0.2644, 0.8971]]}, "definitions": "The barrier for holes is the channel's valence edge less the insulator's, and that for electrons is the insulator's conduction edge less the channel's. By our own rule, the glass's valence edge passes over one filled level for every 20 anions, which in oxides usually puts it 0.2 to 0.7 eV under the highest, and with nitrogen can put it further. Its conduction edge passes over up to as many empty levels that are spread over fewer than ten atoms.", "run_times": ["r²SCAN and HSE06 on the channel's crystal in our DFT code (8 atoms): 8 s on 16 vCPUs (Intel Xeon).", "melt, quench and vibrations of the glass with PET-MAD, 6 runs (95 atoms): 2,011 to 2,158 s each on 4 vCPUs (AMD EPYC).", "r²SCAN relaxation of the glass in our DFT code, 6 runs (95 atoms): 299 to 763 s each on 16 vCPUs (Intel Xeon).", "levels of the glass in our DFT code, once with HSE06 and twice with dielectric-dependent PBE0, 6 runs (95 atoms): 316 to 429 s each on 16 vCPUs (Intel Xeon).", "melt and quench of the insulator on the channel with PET-MAD, 10 runs (264 atoms): 1,079 to 1,753 s each on 16 vCPUs (AMD EPYC, Intel Xeon).", "r²SCAN relaxation of the stack in our DFT code, 10 runs (360 atoms): 222 to 527 s each on 16 vCPUs (Intel Xeon)."]}